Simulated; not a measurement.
{"material": "amorphous Be₂Ga₂O₅ on 4H-SiC", "family": "amorphous insulators on GaN and silicon carbide", "design": {"channel": "4H-SiC", "host": "Be", "guest": "Ga", "share": 0.5, "nitrogen": 0}, "what": "one cell of amorphous Be₂Ga₂O₅", "formula": "Be30Ga30O75", "method": "Quenched from the melt with the learned potential PET-MAD, which also gave the vibrations, and relaxed with its cell in r²SCAN (our DFT code). The gap with vibrations is from one snapshot, so its difference from the gap at rest is noisy. A gap is at Γ. It passes over one filled level for every 20 anions, and up to as many empty ones that are spread over fewer than ten atoms. The optical permittivity is from r²SCAN in VASP.", "check_against_measurements": {"summary": "Barriers for holes were compared with 18 photoemission values from three groups, mostly of simple oxides on GaN. A change of insulator within one group's values was 0.63 eV off, against 1.03 eV for predicting no change, but among the metal oxides alone it was hardly better than predicting no change. Barriers for electrons failed the same check (1.6 eV off, no better than no change), and oxynitrides, the interface's own dipole and the other properties are unchecked.", "properties": {"barrier for holes": {"bar": "missed, with an error in a change of 0.63 eV, where 0.5 was allowed and predicting no change gives 1.03", "least_change_taken_as_resolved": "0.65 eV"}}, "failed": {"barrier for electrons": "an error in a change of 1.63 eV, against a bar of 0.50 and 1.60 for predicting no change"}}, "known_limit": "Against 12 measured cases on GaN and SiC, ten of this method's conduction edges were within about 0.8 eV, as often high as low. MgO's was about 3 eV too low, and that of an oxide of Al and Ti 1.5 eV too high. So a change in the barrier for electrons between insulators was no better than predicting none.", "caveats": ["By our own rule, a cell is partly crystallised if its cations' strongest Bragg peak is over half a perfect crystal's. Glassy ones have 0.15 to 0.4 of it, and some lie between.", "The hybrid's gaps of these glasses can miss those of real films by about 2 eV either way. Silica's is 9.9 eV against a measured 8.9 (Afanas'ev and Stesmans, 2000), and MgO's barriers on GaN are 2.3 eV for holes and 0.1 for electrons, against a measured 1.2 and 2.8 (Supardan and colleagues, 2019)."], "quench_ps": 14.7, "partly_crystallised": false, "density_g_cm3": 3.764, "optical_permittivity_zz": 2.91, "gap_ev": {"r2scan": 3.031, "hse06": 4.194, "dielectric_dependent_pbe0": 5.879, "dielectric_dependent_pbe0_with_vibrations": 5.636}, "cations": {"Be": {"anions_around": 3.5, "median_bond_angstrom": 1.6}, "Ga": {"anions_around": 4.267, "median_bond_angstrom": 1.859}}, "largest_force_left_ev_angstrom": 0.046, "structure_from_learned_potential": {"lattice_angstrom": [[11.68, 0.0, 0.0], [0.0, 11.68, 0.0], [0.0, 0.0, 11.68]], "sites_fractional": [["Be", 0.9263, 0.3387, 0.9626], ["Ga", 0.9955, 0.7341, 0.8949], ["Be", 0.4544, 0.9629, 0.9971], ["O", 0.9257, 0.2044, 0.9824], ["Be", 0.496, 0.0478, 0.2236], ["Ga", 0.4679, 0.0438, 0.5863], ["Be", 0.629, 0.8496, 0.4668], ["Ga", 0.0781, 0.0465, 0.3811], ["O", 0.4024, 0.5209, 0.1889], ["O", 0.0661, 0.7874, 0.1695], ["Ga", 0.1677, 0.4159, 0.6781], ["Ga", 0.1963, 0.0446, 0.9208], ["Ga", 0.583, 0.4976, 0.7068], ["O", 0.3031, 0.4748, 0.7373], ["O", 0.8384, 0.4341, 0.28], ["Be", 0.9162, 0.4914, 0.3893], ["Ga", 0.3184, 0.1687, 0.1057], ["O", 0.4481, 0.717, 0.3325], ["Be", 0.18, 0.8083, 0.8251], ["Be", 0.6381, 0.0697, 0.4021], ["O", 0.5303, 0.6894, 0.111], ["O", 0.0652, 0.7615, 0.7463], ["O", 0.6728, 0.6012, 0.6354], ["O", 0.2856, 0.7446, 0.7652], ["O", 0.9445, 0.1187, 0.7694], ["Be", 0.7045, 0.9823, 0.0052], ["Ga", 0.3532, 0.6116, 0.8011], ["O", 0.5779, 0.9897, 0.9496], ["O", 0.9831, 0.8436, 0.4911], ["O", 0.4087, 0.8484, 0.9295], ["Ga", 0.3343, 0.65, 0.2487], ["Be", 0.7847, 0.5805, 0.5805], ["O", 0.4867, 0.9835, 0.7361], ["Ga", 0.2999, 0.1355, 0.3755], ["O", 0.0426, 0.4451, 0.4212], ["O", 0.3421, 0.9398, 0.5939], ["O", 0.9263, 0.033, 0.419], ["Ga", 0.0158, 0.1283, 0.1252], ["Be", 0.9934, 0.8886, 0.221], ["O", 0.7079, 0.2436, 0.9373], ["O", 0.1476, 0.1917, 0.8687], ["O", 0.984, 0.5817, 0.9252], ["Ga", 0.522, 0.2795, 0.5164], ["Ga", 0.066, 0.2985, 0.472], ["O", 0.5752, 0.9786, 0.4817], ["Be", 0.7863, 0.754, 0.022], ["Be", 0.8439, 0.0249, 0.7716], ["O", 0.0607, 0.3966, 0.9726], ["O", 0.6177, 0.5603, 0.2877], ["Ga", 0.8572, 0.5297, 0.1494], ["Be", 0.2323, 0.9702, 0.5317], ["O", 0.2415, 0.4231, 0.5307], ["O", 0.5506, 0.7527, 0.5222], ["O", 0.832, 0.4186, 0.0408], ["Be", 0.5875, 0.7111, 0.6491], ["Be", 0.5423, 0.5479, 0.1734], ["Be", 0.7203, 0.9903, 0.5508], ["O", 0.9435, 0.6278, 0.3577], ["Be", 0.8768, 0.9036, 0.4159], ["Ga", 0.36, 0.8922, 0.7566], ["Be", 0.9859, 0.4837, 0.8329], ["O", 0.1175, 0.006, 0.5804], ["Be", 0.7942, 0.1391, 0.9749], ["O", 0.1332, 0.7805, 0.9533], ["O", 0.3751, 0.5789, 0.9528], ["O", 0.9034, 0.3758, 0.8241], ["Be", 0.038, 0.5153, 0.0219], ["O", 0.3423, 0.6229, 0.4995], ["O", 0.7342, 0.1156, 0.4846], ["Be", 0.7893, 0.7757, 0.2376], ["O", 0.151, 0.1965, 0.3888], ["O", 0.4985, 0.4143, 0.5986], ["Be", 0.1643, 0.7798, 0.0812], ["Be", 0.0069, 0.1345, 0.8925], ["O", 0.7704, 0.2628, 0.6748], ["Ga", 0.054, 0.6547, 0.2484], ["Be", 0.0789, 0.6429, 0.6824], ["O", 0.3308, 0.3181, 0.0224], ["O", 0.2331, 0.9934, 0.3985], ["O", 0.8957, 0.9054, 0.7243], ["Ga", 0.6294, 0.9646, 0.802], ["O", 0.4024, 0.1715, 0.4865], ["O", 0.7789, 0.0191, 0.8896], ["O", 0.0536, 0.0058, 0.226], ["O", 0.7242, 0.0337, 0.6806], ["Ga", 0.5906, 0.8332, 0.1526], ["O", 0.5672, 0.447, 0.0776], ["O", 0.2827, 0.7356, 0.1234], ["O", 0.7485, 0.0796, 0.0876], ["O", 0.9249, 0.238, 0.509], ["O", 0.0513, 0.0346, 0.9852], ["O", 0.8071, 0.5038, 0.4778], ["Ga", 0.4107, 0.4509, 0.0457], ["Be", 0.4388, 0.7077, 0.4655], ["O", 0.7593, 0.8793, 0.4884], ["O", 0.1934, 0.6181, 0.3146], ["Ga", 0.3724, 0.5028, 0.5892], ["Ga", 0.4042, 0.7246, 0.0202], ["Ga", 0.1731, 0.2928, 0.9839], ["O", 0.3377, 0.0573, 0.9978], ["O", 0.0685, 0.5226, 0.7361], ["O", 0.6359, 0.4361, 0.8323], ["Ga", 0.6958, 0.4497, 0.3724], ["Ga", 0.0217, 0.9035, 0.6354], ["O", 0.4808, 0.6217, 0.7107], ["O", 0.8102, 0.6785, 0.1345], ["O", 0.3886, 0.1353, 0.2401], ["O", 0.6104, 0.3276, 0.4022], ["O", 0.9408, 0.2212, 0.2277], ["O", 0.0184, 0.5414, 0.147], ["Ga", 0.746, 0.3311, 0.8123], ["O", 0.6128, 0.0808, 0.2759], ["Ga", 0.8049, 0.7766, 0.7356], ["Ga", 0.175, 0.5452, 0.4531], ["O", 0.2154, 0.9392, 0.8089], ["Be", 0.5788, 0.6843, 0.3153], ["Be", 0.8621, 0.1373, 0.4563], ["O", 0.8408, 0.7543, 0.8971], ["O", 0.6527, 0.8072, 0.7362], ["Ga", 0.6859, 0.3463, 0.0544], ["O", 0.661, 0.7872, 0.2913], ["O", 0.7162, 0.2724, 0.1907], ["Be", 0.8429, 0.3007, 0.2253], ["O", 0.8829, 0.8529, 0.2845], ["Be", 0.6951, 0.16, 0.6279], ["O", 0.8746, 0.6672, 0.6315], ["Be", 0.6978, 0.1399, 0.188], ["Ga", 0.962, 0.6944, 0.4987], ["O", 0.5629, 0.176, 0.6255], ["O", 0.1647, 0.2048, 0.1168], ["O", 0.7176, 0.8558, 0.0633], ["O", 0.0824, 0.2954, 0.6381], ["O", 0.1028, 0.6437, 0.5532], ["O", 0.482, 0.9447, 0.1421], ["Ga", 0.9329, 0.2424, 0.6743]]}, "structure_after_r2scan": {"lattice_angstrom": [[11.746, -0.145, 0.097], [-0.145, 11.687, -0.063], [0.097, -0.063, 11.45]], "sites_fractional": [["Be", 0.9277, 0.3405, 0.9598], ["Ga", 0.9889, 0.7349, 0.8953], ["Be", 0.4524, 0.9618, 0.9985], ["O", 0.9252, 0.2076, 0.9807], ["Be", 0.4902, 0.0498, 0.2224], ["Ga", 0.4707, 0.0365, 0.5836], ["Be", 0.6406, 0.8452, 0.4485], ["Ga", 0.0844, 0.0398, 0.3936], ["O", 0.4027, 0.5228, 0.1938], ["O", 0.0723, 0.7918, 0.1771], ["Ga", 0.1695, 0.4123, 0.6778], ["Ga", 0.1941, 0.0454, 0.9195], ["Ga", 0.5783, 0.4972, 0.7105], ["O", 0.3039, 0.4697, 0.7372], ["O", 0.8367, 0.4379, 0.2779], ["Be", 0.9161, 0.4903, 0.3895], ["Ga", 0.316, 0.1728, 0.1031], ["O", 0.4423, 0.7275, 0.3318], ["Be", 0.1765, 0.8071, 0.8261], ["Be", 0.6382, 0.0676, 0.4004], ["O", 0.5301, 0.6903, 0.1105], ["O", 0.0636, 0.7643, 0.7454], ["O", 0.6709, 0.5978, 0.634], ["O", 0.2789, 0.7381, 0.7658], ["O", 0.9454, 0.1191, 0.7661], ["Be", 0.7028, 0.9826, 0.009], ["Ga", 0.35, 0.6091, 0.7997], ["O", 0.5767, 0.9908, 0.9527], ["O", 0.987, 0.8412, 0.4904], ["O", 0.4091, 0.8474, 0.9251], ["Ga", 0.3335, 0.6537, 0.2466], ["Be", 0.7851, 0.5768, 0.5844], ["O", 0.486, 0.9818, 0.7361], ["Ga", 0.3018, 0.1352, 0.3752], ["O", 0.0418, 0.445, 0.4188], ["O", 0.3475, 0.9234, 0.5882], ["O", 0.9316, 0.031, 0.4308], ["Ga", 0.0151, 0.1294, 0.1319], ["Be", 0.996, 0.8904, 0.2237], ["O", 0.7078, 0.2438, 0.9376], ["O", 0.1486, 0.192, 0.8676], ["O", 0.9782, 0.5814, 0.919], ["Ga", 0.5224, 0.2755, 0.5179], ["Ga", 0.0662, 0.2986, 0.4664], ["O", 0.581, 0.9708, 0.4793], ["Be", 0.7786, 0.7567, 0.0248], ["Be", 0.8439, 0.0254, 0.7695], ["O", 0.0624, 0.399, 0.971], ["O", 0.612, 0.5677, 0.3023], ["Ga", 0.8569, 0.5354, 0.1466], ["Be", 0.2413, 0.9599, 0.5261], ["O", 0.2415, 0.4217, 0.5247], ["O", 0.5597, 0.7383, 0.5031], ["O", 0.8329, 0.4211, 0.0373], ["Be", 0.5903, 0.7066, 0.6412], ["Be", 0.5417, 0.555, 0.1822], ["Be", 0.7202, 0.9863, 0.5485], ["O", 0.943, 0.6265, 0.3592], ["Be", 0.8817, 0.9018, 0.4206], ["Ga", 0.3604, 0.8866, 0.7582], ["Be", 0.9822, 0.488, 0.8213], ["O", 0.1269, 0.0003, 0.575], ["Be", 0.7949, 0.141, 0.9753], ["O", 0.127, 0.7804, 0.955], ["O", 0.3803, 0.5765, 0.9514], ["O", 0.9044, 0.376, 0.8168], ["Be", 0.0374, 0.5188, 0.0153], ["O", 0.3406, 0.6236, 0.5023], ["O", 0.7367, 0.1131, 0.4787], ["Be", 0.7858, 0.7805, 0.2395], ["O", 0.155, 0.1927, 0.392], ["O", 0.4948, 0.4097, 0.6018], ["Be", 0.1661, 0.7812, 0.0822], ["Be", 0.0064, 0.1363, 0.8917], ["O", 0.7699, 0.2614, 0.6725], ["Ga", 0.0564, 0.6568, 0.251], ["Be", 0.092, 0.6471, 0.6823], ["O", 0.331, 0.321, 0.0215], ["O", 0.2411, 0.9891, 0.3927], ["O", 0.8955, 0.9064, 0.7234], ["Ga", 0.6284, 0.9658, 0.8017], ["O", 0.4053, 0.1634, 0.4881], ["O", 0.7774, 0.0193, 0.8896], ["O", 0.0545, 0.0089, 0.2319], ["O", 0.725, 0.0335, 0.6788], ["Ga", 0.5832, 0.8329, 0.1638], ["O", 0.5702, 0.4506, 0.0844], ["O", 0.2826, 0.7338, 0.1183], ["O", 0.75, 0.081, 0.0904], ["O", 0.9238, 0.2414, 0.505], ["O", 0.048, 0.0371, 0.9859], ["O", 0.8085, 0.4986, 0.4819], ["Ga", 0.4155, 0.4523, 0.0481], ["Be", 0.4305, 0.7143, 0.4657], ["O", 0.7645, 0.8754, 0.4916], ["O", 0.1934, 0.6154, 0.3113], ["Ga", 0.3738, 0.4996, 0.584], ["Ga", 0.408, 0.7238, 0.0174], ["Ga", 0.1727, 0.2966, 0.9841], ["O", 0.3348, 0.0564, 0.9973], ["O", 0.075, 0.5248, 0.7314], ["O", 0.6368, 0.4373, 0.8345], ["Ga", 0.6939, 0.4533, 0.3746], ["Ga", 0.0251, 0.9032, 0.6374], ["O", 0.479, 0.6216, 0.7071], ["O", 0.8044, 0.6812, 0.1366], ["O", 0.389, 0.14, 0.2364], ["O", 0.6082, 0.329, 0.4012], ["O", 0.9365, 0.223, 0.2334], ["O", 0.0163, 0.5498, 0.1417], ["Ga", 0.744, 0.3324, 0.8107], ["O", 0.6068, 0.083, 0.275], ["Ga", 0.8015, 0.7784, 0.7343], ["Ga", 0.1751, 0.5442, 0.4518], ["O", 0.2158, 0.937, 0.8072], ["Be", 0.5752, 0.6891, 0.3506], ["Be", 0.8651, 0.1373, 0.4507], ["O", 0.8354, 0.7553, 0.8987], ["O", 0.65, 0.8064, 0.7304], ["Ga", 0.6859, 0.35, 0.0554], ["O", 0.6582, 0.7942, 0.3037], ["O", 0.7159, 0.2747, 0.1913], ["Be", 0.8415, 0.3037, 0.2267], ["O", 0.8828, 0.8547, 0.285], ["Be", 0.6972, 0.1576, 0.6237], ["O", 0.8723, 0.6657, 0.6353], ["Be", 0.6952, 0.1432, 0.189], ["Ga", 0.9639, 0.6921, 0.5029], ["O", 0.5662, 0.1712, 0.6235], ["O", 0.1636, 0.2085, 0.1189], ["O", 0.7118, 0.8577, 0.071], ["O", 0.0822, 0.2936, 0.6361], ["O", 0.1066, 0.6485, 0.55], ["O", 0.4753, 0.9415, 0.1455], ["Ga", 0.9314, 0.2453, 0.6737]]}, "run_times": ["r²SCAN and HSE06 on the channel's crystal in our DFT code (8 atoms): 8 s on 16 vCPUs (Intel Xeon).", "melt, quench and vibrations of the glass with PET-MAD, 6 runs (135 atoms): 3,420 to 3,479 s each on 4 vCPUs (AMD EPYC).", "r²SCAN relaxation of the glass in our DFT code, 6 runs (135 atoms): 154 to 451 s each on 16 vCPUs (AMD EPYC).", "levels of the glass in our DFT code, once with HSE06 and twice with dielectric-dependent PBE0, 6 runs (135 atoms): 289 to 646 s each on 16 vCPUs (AMD EPYC, Intel Xeon).", "melt and quench of the insulator on the channel with PET-MAD, 10 runs (306 atoms): 882 to 3,652 s each on 16 vCPUs (AMD EPYC, Intel Xeon).", "r²SCAN relaxation of the stack in our DFT code, 10 runs (402 atoms): 173 to 358 s each on 16 vCPUs (AMD EPYC, Intel Xeon)."]}